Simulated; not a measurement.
{"material": "amorphous SiO₂/largely crystalline HfO₂ with an oxide layer of 50% Mg and 50% W", "family": "dipole layers between amorphous silica and largely crystalline hafnia", "design": {"dopant": "Mg", "codopant": "W", "share": 50}, "added_cations_1e14_per_cm2": {"Mg": 3.63, "W": 3.63}, "method": "Learned potentials made this structure. NEP89 quenched the two films, and PET-MAD relaxed them, and then, with every mass set to 25 u, melted the middle of the stack at 5000 K, held it at 3200 K for 4.5 ps, cooled it to 1400 K in 9 ps and then to 100 K, and relaxed it. r²SCAN at 500 eV (PAW, Γ point, dipole correction) then relaxed it for up to 12 steps, towards 0.12 eV/Å. Atoms tagged 0 stayed where the potentials put them, and those tagged 2 moved as one body. The undoped stacks' and crystalline oxides' values were calculated beforehand in the DFT code, with the same PAW files. A threshold shift is the vacuum step of a blank, which is the same stack with a layer of HfO₂, less this stack's.", "check_against_measurements": "This method missed its check: for six elements, differences between mean shifts were 0.32 V off, where 0.25 was allowed and predicting no change gives 0.44. That supports a large change's direction, and not its size. The other quantities are unchecked. No measured shift was compared for W.", "limits": "There is no silicon channel, gate metal or fixed charge, and the layer was put at the interface by hand. The potentials have no explicit long-range electrostatics. PET-MAD's energies favour large dipoles more than r²SCAN's do, so it probably exaggerates differences between layers. The slab's free faces can set its gap. The melt's height is fixed by an assumed volume for each oxide, which the added thickness mostly repeats.", "note": "This is one small glass. Its step scatters from glass to glass by 0.6 to 1.2 V, depending on the layer, so only the mean of many is a prediction. A state's shares are as the DFT code divides it among the atoms, and another division would give other shares.", "zero_of_the_shifts": "The blank only adds HfO₂ to HfO₂, which should shift nothing, yet its vacuum step lies 0.26 ± 0.05 V from that of the stack with no layer, for an unknown cause. So the zero of these shifts is unsure by about that much, and those from the blank were mostly more negative than the measured ones. This layer's mean shift is negative from the blank and positive from the stack with no layer, so the calculation doesn't show which way it moves a threshold.", "threshold_shift_of_all_cells_V": {"mean": -0.218, "standard_error": 0.084, "cells": 128, "mean_from_the_stack_with_no_layer": 0.047}, "r2SCAN": {"vacuum_step_hafnia_less_silica_eV": -0.961, "slab_gap_eV": 3.822, "highest_filled_state_shares": {"O": 0.95, "Si": 0.0, "Hf": 0.0, "Mg": 0.02, "W": 0.02}, "lowest_empty_state_shares": {"O": 0.4, "Si": 0.0, "Hf": 0.09, "Mg": 0.01, "W": 0.5}, "threshold_shift_V": -0.335, "largest_force_left_eV_per_angstrom": 0.072, "dopants": {"Mg": {"effective_coordination_number": 4.63, "oxygen_bond_angstrom": 2.047, "share_of_its_oxygens_on_Si": 0.12, "share_of_its_oxygens_on_Hf": 0.47}, "W": {"effective_coordination_number": 4.39, "oxygen_bond_angstrom": 1.821, "share_of_its_oxygens_on_Si": 0.05, "share_of_its_oxygens_on_Hf": 0.53}}, "Si_O_Si_bridges": 47, "oxygens_on_one_Si": 2, "O_O_bonds": 0}, "structure_from_the_learned_potentials": {"cell_angstrom": [10.5, 10.5, 29.0], "elements": "O O Si O O O O Si O O O Si O O O Si O Si Si O O O O O O O Si O Si Si O O O Si O O Si O Si O Si O O O O Si O O Si O Si O O O O Si O O Si O O Si Si O O Si Si O Si Si O O O O Hf O O O O O O O O O Hf Hf O Hf Hf O O Hf O Hf O O O Hf O Hf Hf O O O O O O Hf Hf O O O Hf Hf O O Hf O Hf O O Hf O O O Hf O O O O Hf Hf O Hf O O O Hf O O O O Hf Hf O O Mg Mg O O Mg O O O O O W O W W O O O O Mg O O W", "tags": "100010011000011001001011001001101010111110011001111100111000010011110011221211122212221211122112112121212221221112121211222212211112221121112121111111111111111111111111", "positions_angstrom": [[6.375, 9.036, 9.705], [10.329, 9.98, 5.256], [3.38, 1.358, 5.959], [6.757, 5.049, 8.153], [0.567, 9.349, 9.854], [6.169, 8.656, 5.456], [4.841, 9.188, 7.638], [3.413, 9.162, 11.531], [5.234, 5.392, 12.576], [3.032, 5.545, 5.031], [8.821, 7.913, 5.332], [7.364, 7.682, 5.999], [7.902, 3.769, 6.184], [8.399, 7.351, 10.009], [3.148, 1.876, 10.118], [0.332, 0.782, 6.074], [10.494, 8.426, 7.364], [4.229, 2.056, 8.924], [10.331, 9.633, 8.453], [9.469, 2.91, 8.18], [9.491, 4.392, 10.487], [4.723, 3.605, 8.78], [5.349, 6.124, 10.11], [5.338, 0.877, 9.211], [10.488, 4.592, 6.476], [1.016, 7.548, 5.065], [10.304, 3.468, 9.454], [3.54, 8.05, 5.693], [9.413, 3.357, 6.619], [5.424, 6.733, 11.664], [0.666, 5.444, 12.577], [0.295, 0.471, 7.678], [0.375, 2.21, 10.305], [10.304, 8.426, 5.734], [4.29, 7.868, 11.994], [1.853, 0.997, 5.638], [0.359, 9.349, 11.457], [6.848, 7.478, 12.038], [3.362, 1.693, 11.703], [6.262, 0.614, 16.236], [0.379, 1.9, 11.907], [9.912, 2.078, 5.752], [6.963, 6.157, 5.696], [6.376, 3.872, 10.783], [0.961, 4.49, 8.936], [3.625, 4.202, 5.797], [1.872, 6.428, 7.196], [1.843, 8.873, 11.976], [7.734, 8.475, 9.032], [3.72, 9.326, 9.943], [5.816, 4.668, 9.45], [10.453, 0.319, 12.024], [3.558, 1.579, 7.566], [3.666, 2.724, 5.107], [4.344, 2.866, 12.171], [5.052, 9.766, 9.117], [3.78, 0.161, 12.117], [4.324, 0.111, 5.492], [2.386, 6.914, 5.712], [5.187, 4.408, 6.164], [7.48, 7.823, 7.599], [8.399, 7.207, 11.625], [4.714, 9.126, 6.037], [2.556, 3.998, 7.02], [9.75, 8.215, 12.023], [9.907, 4.649, 12.052], [5.656, 3.832, 12.281], [1.942, 2.026, 12.47], [6.7, 4.818, 6.541], [1.29, 4.928, 7.432], [8.708, 5.792, 12.362], [8.753, 9.725, 8.858], [6.395, 5.733, 23.905], [1.145, 8.487, 22.144], [3.033, 3.254, 18.556], [1.137, 5.759, 21.953], [4.651, 9.994, 18.266], [2.968, 1.895, 20.102], [1.193, 7.598, 18.318], [4.649, 8.489, 22.133], [4.648, 0.514, 21.948], [6.396, 0.483, 23.9], [8.108, 9.757, 18.285], [2.893, 5.734, 23.899], [9.898, 9.607, 22.442], [8.144, 1.77, 23.537], [2.863, 4.631, 20.254], [8.144, 7.018, 23.535], [1.026, 1.134, 20.0], [9.646, 1.939, 20.069], [10.178, 4.351, 16.591], [4.645, 1.771, 23.531], [4.644, 3.237, 22.142], [4.672, 0.76, 19.893], [6.389, 4.672, 20.313], [9.895, 8.171, 23.969], [2.603, 9.703, 16.667], [8.038, 0.675, 19.852], [6.393, 8.174, 23.956], [4.643, 6.028, 19.786], [4.645, 7.024, 23.526], [4.667, 4.6, 18.381], [6.393, 2.924, 23.966], [8.066, 4.526, 18.383], [1.141, 3.234, 22.142], [9.892, 5.73, 23.905], [8.151, 8.484, 22.144], [10.026, 8.757, 18.599], [9.89, 4.353, 22.435], [9.892, 2.922, 23.962], [4.507, 7.487, 18.282], [9.995, 4.665, 20.123], [8.27, 5.92, 19.817], [2.892, 4.355, 22.435], [9.811, 9.909, 20.31], [2.898, 8.173, 23.956], [2.892, 8.718, 18.634], [9.898, 0.481, 23.914], [9.637, 3.159, 18.364], [2.89, 7.158, 20.137], [2.893, 2.923, 23.962], [2.898, 9.606, 22.431], [8.151, 0.508, 21.957], [4.646, 5.758, 21.949], [9.876, 7.206, 20.014], [1.143, 1.77, 23.534], [2.9, 0.482, 23.898], [4.708, 2.067, 18.246], [10.231, 9.579, 16.568], [6.35, 9.83, 20.244], [6.352, 3.356, 18.62], [6.395, 4.355, 22.436], [8.142, 3.23, 22.142], [1.142, 7.02, 23.533], [4.494, 1.782, 14.889], [6.611, 7.131, 19.603], [8.142, 5.758, 21.953], [1.215, 6.073, 19.815], [6.473, 3.193, 13.496], [3.046, 9.832, 20.319], [1.141, 0.512, 21.953], [1.137, 10.228, 18.6], [6.402, 9.606, 22.431], [6.218, 8.689, 18.386], [9.038, 7.684, 14.636], [7.501, 5.58, 15.586], [4.269, 0.699, 16.657], [8.384, 0.595, 16.638], [0.996, 6.63, 15.347], [2.003, 5.152, 17.837], [0.094, 6.976, 13.613], [2.168, 4.058, 15.131], [10.249, 1.564, 17.102], [1.076, 2.892, 18.894], [8.881, 7.103, 17.664], [2.457, 1.821, 16.922], [1.108, 0.353, 16.483], [6.643, 8.19, 16.413], [1.228, 5.098, 16.181], [6.375, 2.172, 15.176], [6.384, 1.924, 20.156], [8.094, 1.7, 14.993], [6.324, 3.373, 16.464], [1.244, 0.775, 14.777], [2.617, 2.226, 14.654], [7.94, 1.95, 18.17], [9.988, 3.065, 12.616], [8.058, 7.126, 16.008]]}, "structure_after_r2SCAN": {"cell_angstrom": [10.5, 10.5, 29.0], "elements": "O O Si O O O O Si O O O Si O O O Si O Si Si O O O O O O O Si O Si Si O O O Si O O Si O Si O Si O O O O Si O O Si O Si O O O O Si O O Si O O Si Si O O Si Si O Si Si O O O O Hf O O O O O O O O O Hf Hf O Hf Hf O O Hf O Hf O O O Hf O Hf Hf O O O O O O Hf Hf O O O Hf Hf O O Hf O Hf O O Hf O O O Hf O O O O Hf Hf O Hf O O O Hf O O O O Hf Hf O O Mg Mg O O Mg O O O O O W O W W O O O O Mg O O W", "tags": "100010011000011001001011001001101010111110011001111100111000010011110011221211122212221211122112112121212221221112121211222212211112221121112121111111111111111111111111", "positions_angstrom": [[6.386, 9.022, 9.707], [10.329, 9.98, 5.256], [3.38, 1.358, 5.959], [6.757, 5.049, 8.153], [0.602, 9.373, 9.84], [6.169, 8.656, 5.456], [4.841, 9.188, 7.638], [3.438, 9.14, 11.543], [5.292, 5.357, 12.576], [3.032, 5.545, 5.031], [8.821, 7.913, 5.332], [7.364, 7.682, 5.999], [7.902, 3.769, 6.184], [8.414, 7.328, 9.996], [3.188, 1.871, 10.117], [0.332, 0.782, 6.074], [10.494, 8.426, 7.364], [4.252, 2.049, 8.917], [10.331, 9.633, 8.453], [9.469, 2.91, 8.18], [9.492, 4.375, 10.469], [4.723, 3.605, 8.78], [5.356, 6.116, 10.117], [5.362, 0.867, 9.189], [10.488, 4.592, 6.476], [1.016, 7.548, 5.065], [10.315, 3.456, 9.45], [3.54, 8.05, 5.693], [9.413, 3.357, 6.619], [5.461, 6.711, 11.676], [0.729, 5.444, 12.462], [0.295, 0.471, 7.678], [0.395, 2.195, 10.285], [10.304, 8.426, 5.734], [4.317, 7.846, 12.008], [1.853, 0.997, 5.638], [0.378, 9.356, 11.44], [6.886, 7.464, 12.035], [3.394, 1.691, 11.699], [6.653, 0.524, 16.114], [0.42, 1.912, 11.894], [9.912, 2.078, 5.752], [6.963, 6.157, 5.696], [6.398, 3.848, 10.744], [0.969, 4.481, 8.931], [3.625, 4.202, 5.797], [1.872, 6.428, 7.196], [1.855, 8.825, 11.973], [7.746, 8.459, 9.039], [3.743, 9.314, 9.956], [5.818, 4.668, 9.446], [10.504, 0.324, 12.026], [3.558, 1.579, 7.566], [3.666, 2.724, 5.107], [4.413, 2.824, 12.205], [5.069, 9.756, 9.119], [3.781, 0.146, 12.121], [4.324, 0.111, 5.492], [2.386, 6.914, 5.712], [5.187, 4.408, 6.164], [7.48, 7.823, 7.599], [8.442, 7.188, 11.619], [4.714, 9.126, 6.037], [2.556, 3.998, 7.02], [9.775, 8.221, 11.976], [9.934, 4.653, 12.025], [5.73, 3.801, 12.26], [1.978, 2.05, 12.428], [6.7, 4.818, 6.541], [1.29, 4.928, 7.432], [8.725, 5.764, 12.33], [8.759, 9.716, 8.868], [6.808, 5.672, 23.766], [1.557, 8.426, 22.005], [3.43, 3.178, 18.412], [1.549, 5.699, 21.814], [5.049, 9.911, 18.145], [3.366, 1.833, 19.958], [1.59, 7.521, 18.2], [5.061, 8.428, 21.994], [5.06, 0.453, 21.809], [6.808, 0.422, 23.761], [8.521, 9.677, 18.143], [3.305, 5.674, 23.76], [10.31, 9.546, 22.303], [8.556, 1.709, 23.398], [3.268, 4.558, 20.108], [8.556, 6.958, 23.396], [1.428, 1.067, 19.864], [10.047, 1.876, 19.894], [10.593, 4.308, 16.417], [5.057, 1.711, 23.392], [5.056, 3.177, 22.003], [5.071, 0.695, 19.758], [6.799, 4.601, 20.168], [10.307, 8.111, 23.83], [3.006, 9.577, 16.542], [8.447, 0.608, 19.707], [6.805, 8.114, 23.817], [5.056, 5.947, 19.649], [5.057, 6.963, 23.387], [5.073, 4.525, 18.245], [6.805, 2.864, 23.827], [8.481, 4.424, 18.246], [1.553, 3.174, 22.002], [10.304, 5.669, 23.766], [8.563, 8.423, 22.005], [10.419, 8.668, 18.492], [10.302, 4.293, 22.296], [10.304, 2.862, 23.823], [4.919, 7.411, 18.167], [10.42, 4.607, 19.97], [8.682, 5.834, 19.672], [3.304, 4.294, 22.296], [10.222, 9.852, 20.176], [3.311, 8.113, 23.817], [3.298, 8.627, 18.519], [10.311, 0.421, 23.775], [10.046, 3.058, 18.163], [3.296, 7.082, 20.006], [3.305, 2.863, 23.823], [3.31, 9.546, 22.292], [8.563, 0.448, 21.818], [5.058, 5.698, 21.81], [10.274, 7.144, 19.904], [1.556, 1.71, 23.395], [3.312, 0.422, 23.759], [5.102, 1.987, 18.108], [10.654, 9.422, 16.438], [6.759, 9.76, 20.105], [6.756, 3.274, 18.476], [6.807, 4.295, 22.297], [8.554, 3.17, 22.003], [1.554, 6.96, 23.394], [4.859, 1.636, 14.786], [7.024, 7.054, 19.47], [8.555, 5.698, 21.814], [1.615, 5.995, 19.687], [6.662, 3.16, 13.384], [3.44, 9.772, 20.184], [1.553, 0.451, 21.814], [1.534, 10.161, 18.462], [6.814, 9.546, 22.292], [6.621, 8.615, 18.27], [9.425, 7.605, 14.573], [7.845, 5.496, 15.486], [4.669, 0.587, 16.542], [8.732, 0.527, 16.472], [1.439, 6.601, 15.194], [2.422, 5.096, 17.687], [0.484, 7.04, 13.499], [2.591, 4.012, 14.994], [10.622, 1.451, 16.908], [1.474, 2.812, 18.722], [9.264, 6.989, 17.574], [2.848, 1.711, 16.764], [1.498, 0.2, 16.355], [7.025, 8.114, 16.296], [1.648, 5.064, 16.031], [6.716, 2.082, 15.031], [6.792, 1.851, 20.012], [8.422, 1.603, 14.778], [6.698, 3.281, 16.323], [1.66, 0.603, 14.649], [2.984, 2.134, 14.695], [8.333, 1.86, 18.01], [10.03, 3.076, 12.599], [8.428, 7.03, 15.922]]}, "run_times": ["melt and quench of 2 cells with the learned potential PET-MAD, 64 runs (168 atoms): 2,163 to 6,279 s each on 4 vCPUs (AMD EPYC, Intel Xeon).", "r²SCAN relaxation, 128 runs (168 atoms): 108 to 1,215 s each on 16 vCPUs (AMD EPYC, Intel Xeon).", "HSE06 single point, 4 runs (168 atoms): 489 to 774 s each on 16 vCPUs (AMD EPYC)."]}